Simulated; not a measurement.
{"formula": "CrTiNbO6", "space_group": "P4_2nm", "property": "lattice thermal conductivity", "of": {"temperature_K": 300}, "method": {"name": "harmonic phonons by finite displacements in r²SCAN+U", "program": "Our DFT code for the forces and phonopy 4.13 for the interpolation, with our own scripts for the force constants and sums", "known_error": "In our tests of r²SCAN, 11 of 136 crystals with a measured structure had an imaginary mode, and in 7 crystals whose lowest mode was at 20i to 73i cm⁻¹, VASP's lay within 9 cm⁻¹ of it."}, "notes": ["Its magnetic state has less symmetry than its space group, as has any distortion that comes with it, which can split modes, and where it makes two kinds of one named point, the softer is listed.", "The remaining notes are on the crystal's structure and ground state.", "In our tests on oxides, the gap in r²SCAN with a U missed measured ones by 0.5 eV on average, and was about as often too wide as too narrow.", "r²SCAN+U can choose the wrong magnetic order, or give one to a crystal that really has none."], "caution": "Some of these results are doubtful; see the notes after them.", "structure": {"cell": {"a": 4.634, "c": 8.995}, "sites": [["Cr", "2a", 0, 0, 0], ["Ti", "2a", 0, 0, 0.3311], ["Nb", "2a", 0, 0, 0.667], ["O", "4c", 0.1943, 0.1943, 0.1685], ["O", "4c", 0.1951, 0.1951, 0.499], ["O", "4c", 0.1984, 0.1984, 0.8318]], "relaxed_in": "r²SCAN+U (U = 1 eV on Cr and 1.4 eV on Ti)", "starting_structure": "a calculated one from the Materials Project"}, "values": {"conductivity_W_per_m_K": null}, "ground_state": {"method": "r²SCAN+U", "program": "our DFT code", "energy_above_hull_meV_per_atom": 7, "magnetic_order": "antiferromagnetic"}, "notes_on_the_results": {"notes": ["No conductivity was calculated, since the Boltzmann equation needs every phonon to be real.", "There are imaginary modes at 4 of the 8 wavevectors that were calculated. The lowest calculated mode is 63i cm⁻¹ at M. It has 61% of its kinetic energy on Nb and 38% on Ti, and moves the atoms mostly perpendicular to c. So the crystal would distort at 0 K, unless zero-point motion prevents it. Heat can make such a structure stable, which harmonic phonons can't show."]}, "run_times": {"this_property": ["Our DFT code, r²SCAN+U single point, 245 runs (spin-polarised): from 26 s (36 atoms, 64 k-points) to 3.0 min (72 atoms, 32 k-points) on 16 vCPUs, summing to 4.3 h.", "Our DFT code, PBEsol+U single point (36 atoms, 24 k-points, spin-polarised): 24 s on 4 vCPUs (AMD EPYC).", "Our DFT code, PBEsol+U single point (36 atoms, 108 k-points, spin-polarised): 29 s on 16 vCPUs (AMD EPYC).", "Our DFT code, PBEsol+U relaxation (36 atoms, 24 k-points, spin-polarised, 6 steps): 27 s on 16 vCPUs (AMD EPYC).", "Our DFT code, PBEsol+U single point with band energies, 3 runs (36 atoms, 108 k-points, spin-polarised): from 60 s (bands at 58 k-points) to 77 s (bands at 67 k-points) on 16 vCPUs (AMD EPYC), summing to 3.3 min.", "Our DFT code, PBEsol+U DFPT permittivity and Born charges with their ground state (36 atoms, 54 k-points, further k-points of its own for the field's response, spin-polarised): 95 s on 16 vCPUs (AMD EPYC).", "phonopy, phonon spectrum and thermal properties from given force constants (18 atoms): 6 s on 4 vCPUs (AMD EPYC).", "phonopy, phonon density of states from given force constants (18 atoms): 3 s on 4 vCPUs (AMD EPYC).", "Together these used 71 vCPU-hours."]}}